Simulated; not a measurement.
{"formula": "MgNiRhGa", "space_group": "F-43m", "property": "relaxed structure and formation energy", "method": {"name": "r²SCAN", "program": "dft", "known_error": "On alloys and other crystals with few anions or none in our tests, it missed measured formation enthalpies by 0.05 eV per atom and volumes by 1.5% on average. Its competing phases and elements may have used any of our builds. Put on one zero, their energies agreed within 0.13 meV per atom in nine of ten, but about one magnetic run in fifty ended in another state."}, "notes": ["A learned potential took the relaxation's first steps, and DFT finished it. No distortion of lower symmetry was looked for, except any that an order of spins or orbitals brings, so the crystal may be unstable against one.", "The hull is built from a list of measured and predicted phases of these elements, in the same method. Most of those were relaxed by a learned potential and then loosely by DFT, which in a few left the potential's cell as it was.", "In our tests the cohesive energies of 22 transition metals missed by 0.4 eV per atom on average, and a compound carries its elements' errors in proportion.", "The states at the Fermi level are averaged over about 0.1 eV.", "Our list of phases has no other structure of this formula, so none was compared."], "values": {"formation_energy_eV_per_atom": -0.51, "energy_above_hull_meV_per_atom": 43, "cohesive_energy_eV_per_atom": 4.17, "band_gap_eV": 0.0, "states_at_fermi_level_per_eV_per_atom": 0.47, "unenhanced_sommerfeld_coefficient_mJ_per_K2_per_mol_of_atoms": 1.11, "density_g_per_cm3": 8.0, "volume_Å3_per_atom": 13.26, "magnetic_order": "none", "dimensions_of_bonding": 3, "is_polar": false, "nearest_neighbours_Å": {"Mg–Ni": 2.58, "Mg–Rh": 2.58, "Ni–Ga": 2.58}, "neighbours": {"Mg": "4 Ni at 2.58 Å, 4 Rh at 2.58 Å and 6 Ga at 2.98 Å", "Ni": "4 Mg at 2.58 Å, 4 Ga at 2.58 Å and 6 Rh at 2.98 Å", "Rh": "4 Mg at 2.58 Å, 4 Ga at 2.58 Å and 6 Ni at 2.98 Å", "Ga": "4 Ni at 2.58 Å, 4 Rh at 2.58 Å and 6 Mg at 2.98 Å"}, "lowest_mixture_of_other_formulas": [{"formula": "Mg2Ni3Ga", "space_group": "R-3m", "share_of_atoms": 0.5, "formation_energy_eV_per_atom": -0.326, "structure_is_from": "OQMD"}, {"formula": "MgRh3Ga2", "space_group": "P-3m1", "share_of_atoms": 0.5, "formation_energy_eV_per_atom": -0.778, "structure_is_by_analogy": true}], "energy_above_that_mixture_meV_per_atom": 43}, "structure": {"cell": {"a": 5.964}, "sites": [["Mg", "4a", 0, 0, 0], ["Ni", "4c", 0.25, 0.25, 0.25], ["Rh", "4d", 0.75, 0.75, 0.75], ["Ga", "4b", 0.5, 0.5, 0.5]], "relaxed_in": "r²SCAN", "before_relaxation": {"source": "a calculated one from the Open Quantum Materials Database", "space_group": "F-43m", "cell": {"a": 6.036}, "sites": [["Mg", "4a", 0, 0, 0], ["Ni", "4c", 0.25, 0.25, 0.25], ["Rh", "4d", 0.75, 0.75, 0.75], ["Ga", "4b", 0.5, 0.5, 0.5]]}}, "notes_on_the_results": {"notes": ["The formation energy is relative to hcp Mg, ferromagnetic fcc Ni, fcc Rh and α-Ga.", "No lower state came from starting with parallel or opposed spins."]}, "run_times": {"relaxation_and_ground_state": ["The learned potential PET-OMat, first guess at the structure, which DFT may not use (4 atoms): 10 s on 4 vCPUs (AMD EPYC).", "r²SCAN single point, 8 runs: from 5 s (4 atoms, 9×9×9 k-mesh, light settings) to 24 s (8 atoms, 432 k-points, spin-polarised, light settings) on 4 vCPUs (AMD EPYC), summing to 80 s.", "r²SCAN relaxation, 2 runs (4 atoms): 10 s (9×9×9 k-mesh, 5 steps) and 17 s (16×16×16 k-mesh, 4 steps) on 4 vCPUs (AMD EPYC).", "r²SCAN single point with band energies (4 atoms, 1,024 k-points, bands at 145 k-points): 9 s on 4 vCPUs (AMD EPYC).", "Together these used 8.4 vCPU-minutes."]}}